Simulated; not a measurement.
{"material": "amorphous B₅₇Si₄₃ oxide", "family": "silicate glasses and oxynitrides", "design": {"base": "B", "second": "Si", "second_percent": 43, "third": null, "third_percent": 0, "fourth": null, "fourth_percent": 0, "nitrogen": 0}, "nominal_atomic_percent": {"B": 20.99, "O": 63.17, "Si": 15.84}, "method": "One cell of this glass, which learned potentials quenched from the melt and DFT then relaxed. One cell's values scatter about the glass's. Springs kept the hot anions from pairing. So fast a quench leaves more disorder than a real glass has, and the composition may really crystallise or unmix. VASP then calculated the cells in r²SCAN+rVV10 at one k-point, without spin. A learned potential proposes how the ions follow a strain or a field, and directions in which it slides are pinned. That can leave one cell's modulus a fifth too high. The moduli are Voigt's averages, an upper bound. Neighbours are counted within 1.32 times the cation's usual distance to its three nearest anions, and their means are over the cations. The mean bond length averages each kind of bond's median. The formation energy is from the elements' crystals and molecules, with no correction. The electrons' responses are plain r²SCAN's. The spectrum is of independent electrons on a finer mesh, with the empty bands raised by HSE06's shift. Tauc's line is fitted where α is 30,000 to 200,000 per cm, and no gap is given where it ends well below the cells' lowest transitions. The index is at 633 nm, from ε∞ in a finite field, with that spectrum's dispersion.", "check_against_measurements": {"summary": "Against measurements on dense films and bulk glasses of oxides and oxynitrides, this method's mean error, and its root-mean-square error in a change, were: density 1% low and 5% (45 cases); Young's modulus 18% low and 21% (29 cases); index 1% high and 3% (34 cases); dielectric constant κ 3% low and 37% (76 cases); Tauc gap 13% low and 23% (31 cases, and 1 with no value). Over amorphous materials of all sorts, they were 1% high and 2% for 50 bond lengths, and 1% high and 13% for 53 coordination numbers. No formation energy or thermal conductivity was compared.", "properties": {"density": {"bar": "met", "least_change_taken_as_resolved": "12%"}, "Young's modulus": {"bar": "missed, with an error in a change of 21% (23% among films), against a bar of 11% and 64% for predicting no change", "least_change_taken_as_resolved": "26%"}, "refractive index": {"bar": "missed, with an error in a change of 4.1% among films, against a bar of 3.5% and 19% for predicting no change", "least_change_taken_as_resolved": "7%"}, "dielectric constant κ": {"bar": "missed, with an error in a change of 37% (45% among films), against a bar of 15% and 90% for predicting no change", "least_change_taken_as_resolved": "57%"}, "Tauc gap": {"bar": "missed, with an error in a change of 23%, against a bar of 9% and 39% for predicting no change", "least_change_taken_as_resolved": "26%"}, "mean bond length": {"bar": "missed, with an error in a change of 2.7% among films, against a bar of 2% and 22% for predicting no change", "least_change_taken_as_resolved": "4%"}, "mean coordination number": {"bar": "missed, with an error in a change of 13% (15% among films), against a bar of 10% and 69% for predicting no change", "least_change_taken_as_resolved": "17%"}}}, "atoms_in_the_cell": {"B": 22, "O": 65, "Si": 16}, "density_g_per_cm3": 2.103, "youngs_modulus_gpa": 41.182, "mean_coordination": 3.421, "mean_bond_length_angstrom": 1.49, "formation_energy_ev_per_atom": -2.723, "bulk_modulus_gpa": 28.232, "shear_modulus_gpa": 16.383, "failures": [], "structure_from_the_learned_potential": {"cubic_cell_side_angstrom": 11.082, "positions_angstrom": {"B": [[8.278, 6.829, 6.25], [1.761, 4.873, 1.588], [4.287, 9.658, 8.643], [7.781, 7.153, 0.005], [8.148, 10.953, 10.486], [6.088, 0.924, 4.696], [4.834, 5.667, 4.674], [3.857, 5.99, 2.503], [8.926, 9.06, 5.531], [9.954, 0.169, 5.104], [3.346, 2.128, 8.247], [4.139, 6.672, 6.825], [0.818, 7.229, 5.6], [9.526, 1.823, 6.874], [5.385, 0.957, 8.572], [1.516, 3.91, 8.291], [1.488, 0.279, 10.548], [6.54, 10.31, 1.119], [2.342, 9.291, 2.332], [4.854, 9.35, 2.61], [10.573, 5.581, 1.637], [5.423, 6.765, 0.687]], "O": [[10.256, 11.062, 3.791], [4.796, 8.598, 9.333], [7.777, 6.097, 7.277], [5.865, 4.853, 4.219], [0.821, 5.793, 1.936], [10.31, 9.96, 1.4], [2.57, 3.154, 8.678], [10.224, 5.202, 0.365], [8.678, 8.118, 6.491], [6.613, 1.432, 8.209], [4.451, 1.867, 8.995], [3.074, 5.118, 1.811], [1.484, 6.054, 5.828], [1.453, 10.208, 2.781], [8.399, 8.899, 4.262], [9.568, 5.047, 8.913], [7.665, 6.478, 9.911], [7.034, 11.047, 4.544], [0.099, 8.406, 10.564], [9.679, 5.788, 2.668], [3.554, 9.236, 2.939], [1.334, 3.707, 0.996], [2.304, 1.329, 4.718], [1.038, 3.813, 6.995], [3.016, 9.536, 8.094], [0.373, 1.32, 1.882], [10.443, 4.714, 5.05], [6.673, 7.292, 0.783], [9.974, 1.413, 5.644], [3.065, 1.355, 7.156], [5.783, 8.981, 3.548], [10.851, 7.272, 4.703], [4.045, 3.211, 4.73], [7.531, 10.191, 2.067], [9.586, 10.187, 5.897], [4.784, 5.791, 6.031], [1.198, 8.342, 6.305], [6.4, 2.173, 4.226], [8.419, 6.276, 5.0], [2.157, 1.346, 0.014], [6.868, 10.839, 10.991], [1.601, 3.827, 4.315], [5.111, 10.717, 8.443], [10.453, 2.903, 10.207], [2.043, 8.381, 1.354], [8.91, 9.845, 10.239], [8.678, 1.085, 10.205], [4.901, 0.656, 5.327], [8.472, 2.684, 6.922], [5.974, 3.351, 6.512], [2.844, 10.197, 5.641], [2.84, 2.308, 2.445], [5.238, 9.957, 1.416], [2.107, 10.147, 10.576], [8.924, 7.71, 0.518], [0.958, 4.714, 9.262], [3.823, 6.088, 3.871], [3.947, 6.352, 8.143], [4.792, 6.742, 1.887], [10.169, 1.405, 7.997], [2.485, 7.503, 10.034], [7.139, 4.073, 8.764], [3.801, 7.863, 6.277], [0.226, 0.392, 10.042], [4.822, 6.35, 10.621]], "Si": [[8.022, 5.444, 8.732], [2.67, 8.957, 6.614], [0.029, 10.907, 2.454], [3.989, 7.189, 9.526], [7.213, 9.744, 3.6], [3.325, 0.629, 5.741], [9.838, 8.996, 0.171], [9.843, 6.018, 4.28], [1.668, 8.605, 10.874], [2.71, 2.703, 4.007], [1.67, 2.154, 1.325], [5.637, 3.413, 4.936], [7.039, 2.903, 7.641], [0.881, 4.554, 5.57], [10.611, 4.501, 10.019], [10.147, 1.449, 9.611]]}}, "structure_relaxed_by_dft": {"cubic_cell_side_angstrom": 11.09, "positions_angstrom": {"B": [[8.279, 6.838, 6.273], [1.756, 4.875, 1.575], [4.271, 9.655, 8.674], [7.808, 7.133, 0.047], [8.166, 10.922, 10.436], [6.148, 0.968, 4.649], [4.764, 5.67, 4.683], [3.821, 6.046, 2.482], [8.913, 9.076, 5.527], [9.921, 0.196, 5.088], [3.354, 2.124, 8.273], [4.08, 6.634, 6.864], [0.824, 7.267, 5.578], [9.538, 1.86, 6.875], [5.37, 0.95, 8.615], [1.506, 3.914, 8.301], [1.505, 0.258, 10.56], [6.548, 10.273, 1.059], [2.328, 9.301, 2.371], [4.863, 9.348, 2.581], [10.557, 5.578, 1.641], [5.427, 6.786, 0.704]], "O": [[10.227, 0.008, 3.776], [4.767, 8.576, 9.346], [7.777, 6.115, 7.309], [5.847, 4.911, 4.24], [0.8, 5.779, 1.94], [10.324, 9.977, 1.392], [2.527, 3.116, 8.699], [10.214, 5.188, 0.369], [8.665, 8.137, 6.494], [6.578, 1.445, 8.215], [4.428, 1.849, 9.063], [3.063, 5.155, 1.785], [1.497, 6.091, 5.803], [1.426, 10.2, 2.837], [8.391, 8.9, 4.255], [9.551, 5.011, 8.929], [7.698, 6.488, 9.943], [7.08, 0.006, 4.437], [0.106, 8.379, 10.601], [9.668, 5.794, 2.676], [3.563, 9.295, 2.928], [1.338, 3.698, 0.995], [2.351, 1.321, 4.721], [1.054, 3.859, 6.995], [2.994, 9.555, 8.119], [0.399, 1.305, 1.874], [10.476, 4.73, 5.04], [6.7, 7.248, 0.836], [9.923, 1.443, 5.625], [3.155, 1.383, 7.142], [5.794, 9.0, 3.527], [10.839, 7.295, 4.707], [4.083, 3.212, 4.691], [7.546, 10.144, 2.004], [9.562, 10.216, 5.883], [4.639, 5.719, 6.044], [1.223, 8.39, 6.261], [6.466, 2.237, 4.23], [8.429, 6.261, 5.032], [2.174, 1.332, 0.015], [6.886, 10.828, 10.947], [1.633, 3.83, 4.327], [5.102, 10.715, 8.499], [10.464, 2.882, 10.228], [2.01, 8.373, 1.412], [8.929, 9.804, 10.243], [8.711, 1.034, 10.11], [4.966, 0.687, 5.287], [8.473, 2.701, 6.986], [5.977, 3.368, 6.519], [2.954, 10.205, 5.658], [2.852, 2.312, 2.442], [5.249, 9.912, 1.359], [2.108, 10.125, 10.63], [8.947, 7.699, 0.562], [0.938, 4.714, 9.274], [3.786, 6.112, 3.853], [3.892, 6.314, 8.185], [4.731, 6.845, 1.875], [10.258, 1.469, 7.964], [2.493, 7.476, 10.106], [7.101, 4.092, 8.789], [3.819, 7.86, 6.342], [0.26, 0.385, 10.015], [4.862, 6.345, 10.634]], "Si": [[8.011, 5.449, 8.758], [2.694, 8.978, 6.624], [0.023, 10.913, 2.465], [3.982, 7.159, 9.56], [7.232, 9.749, 3.555], [3.402, 0.639, 5.734], [9.854, 8.983, 0.188], [9.843, 6.029, 4.286], [1.671, 8.583, 10.931], [2.733, 2.7, 4.006], [1.688, 2.148, 1.319], [5.664, 3.454, 4.94], [7.023, 2.917, 7.666], [0.907, 4.583, 5.563], [10.603, 4.483, 10.033], [10.194, 1.44, 9.578]]}}, "run_times": ["melt and quench on the learned potential PET-MAD-S 1.6, 6 runs (98 to 103 atoms): 3,019 to 7,441 s each on 4 vCPUs (AMD EPYC, Intel Xeon).", "r²SCAN+rVV10 relaxation in VASP, 6 runs (98 to 103 atoms): 273 to 1,278 s each on 16 vCPUs (AMD EPYC, Intel Xeon).", "r²SCAN response to a field in VASP, 4 runs (98 to 103 atoms): 840 to 1,864 s each on 16 vCPUs (AMD EPYC, Intel Xeon).", "r²SCAN response to a field in VASP (again, by damped steps, as the Born charges had missed their sum rule), 3 runs (98 to 103 atoms): 947 to 5,569 s each on 16 vCPUs (AMD EPYC, Intel Xeon).", "r²SCAN+rVV10 force constants in VASP, 4 runs (98 to 103 atoms): 379 to 1,531 s each on 16 vCPUs (AMD EPYC, Intel Xeon).", "r²SCAN+rVV10 elastic constants in VASP, 5 runs (98 to 103 atoms): 653 to 1,144 s each on 16 vCPUs (AMD EPYC, Intel Xeon).", "HSE06 levels in VASP, 4 runs (98 to 103 atoms): 123 to 183 s each on 16 vCPUs (AMD EPYC, Intel Xeon).", "r²SCAN optical spectrum in VASP, 4 runs (98 to 103 atoms): 406 to 687 s each on 16 vCPUs (AMD EPYC, Intel Xeon).", "r²SCAN+rVV10 elastic constants in VASP, with no result: 705 s on 16 vCPUs (AMD EPYC)."]}